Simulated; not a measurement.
{"formula": "Ca2CuSn6", "space_group": "Amm2", "property": "electric field gradients and quadrupole couplings", "method": {"name": "r²SCAN", "program": "dft", "known_error": "In our tests on 74 crystals, 83 quadrupole couplings of various elements lay typically 10% from the measured ones, and within 25% four times in five, though small ones can be far off."}, "notes": ["The gradients are for atoms at rest. Vzz is the tensor's principal value of largest size. A coupling is the size of eQVzz/h, for the isotope's tabulated quadrupole moment Q (Stone, IAEA, INDC(NDS)-0833, 2021). A site's number counts its element's sites in the structure's order.", "Spin–orbit coupling is left out, which can move the gradients at and beside Sn. In our tests it moved some heavy elements' by next to nothing, and Bi's in Bi₂Se₃ by over half.", "The remaining notes are on the crystal's structure and ground state.", "r²SCAN puts grey tin, the reference for Sn, about 0.1 eV per atom too far below white tin, the metal (against the real difference in Mehl et al., arXiv:2010.07168). So a metal's formation energy can be about 0.1 eV too high for each Sn atom, as our fit to measured intermetallics also finds, with a wide scatter. That changes its energy above the hull only where elemental Sn is a competing phase."], "caution": "Some of these results are doubtful; see the notes after them.", "structure": {"cell": {"a": 4.482, "b": 4.432, "c": 23.971}, "sites": [["Ca", "2a", 0, 0, 0], ["Ca", "2a", 0, 0, 0.341], ["Cu", "2b", 0.5, 0, 0.5567], ["Sn", "2a", 0, 0, 0.6141], ["Sn", "2a", 0, 0, 0.7348], ["Sn", "2b", 0.5, 0, 0.1148], ["Sn", "2b", 0.5, 0, 0.2359], ["Sn", "2b", 0.5, 0, 0.4516], ["Sn", "2b", 0.5, 0, 0.8769]], "relaxed_in": "r²SCAN", "starting_structure": "a calculated one from the Alexandria database"}, "values": {"sites": {"Ca1": {"Vzz_1e21_V_per_m2": -0.7, "asymmetry": 0.72, "isotope": "43Ca", "quadrupole_coupling_size_MHz": 0.692, "highest_NQR_line_MHz": 0.14}, "Ca2": {"Vzz_1e21_V_per_m2": -0.81, "asymmetry": 0.14, "isotope": "43Ca", "quadrupole_coupling_size_MHz": 0.796, "highest_NQR_line_MHz": 0.17}, "Cu": {"Vzz_1e21_V_per_m2": -2.3, "asymmetry": 0.11, "Vzz_axis": "along c (towards a neighbouring Sn)", "isotope": "63Cu", "quadrupole_coupling_size_MHz": 12.2, "highest_NQR_line_MHz": 6.13}, "Sn1": {"Vzz_1e21_V_per_m2": -11.6, "asymmetry": 0.95}, "Sn2": {"Vzz_1e21_V_per_m2": 5.18, "asymmetry": 0.82}, "Sn3": {"Vzz_1e21_V_per_m2": 11.6, "asymmetry": 0.67}, "Sn4": {"Vzz_1e21_V_per_m2": 5.48, "asymmetry": 0.72}, "Sn5": {"Vzz_1e21_V_per_m2": 5.72, "asymmetry": 0.11}, "Sn6": {"Vzz_1e21_V_per_m2": -11.6, "asymmetry": 0.09}}}, "ground_state": {"method": "r²SCAN", "program": "dft", "energy_above_hull_meV_per_atom": 39, "magnetic_order": "none"}, "notes_on_the_results": {"notes": ["By Löwdin's projections, Cu's d orbitals hold 9.74 electrons, and dxy + dx²−y² − (dxz + dyz)/2 − dz² is −0.02, with z along the axis of Vzz. These counts move charge from anions to cations, so they compare only between sites with like neighbours, and to about 0.03 electron. A positive imbalance makes Vzz more positive, but uneven p orbitals, which aren't counted, often outweigh it.", "At Ca1, Ca2, Sn1, Sn2, Sn3, Sn4, Sn5 and Sn6, a coarser mesh of k-points may change the gradient by up to a quarter, or by 0.04 × 10²¹ V/m² where it is small.", "Where the asymmetry is near 1, Vzz's sign and axis say little."]}, "run_times": {"this_property": ["r²SCAN single point with electric field gradients, 2 runs (9 atoms): 22 s (800 k-points) and 46 s (1,800 k-points) on 16 vCPUs (AMD EPYC).", "r²SCAN single point (9 atoms, 432 k-points): 64 s on 4 vCPUs (AMD EPYC).", "Together these used 22 vCPU-minutes."]}}